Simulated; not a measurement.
{"formula": "ReO3Cl", "space_group": "P2_1/c", "property": "lattice thermal conductivity", "of": {"temperature_K": 600}, "method": {"name": "the phonons' Boltzmann equation with three-phonon, four-phonon and isotope scattering, and wave-like tunnelling between branches, on forces from r²SCAN+rVV10", "program": "The DFT code, phono3py 4.13 and FourPhonon 1.3, with our own scripts for the force constants", "known_error": "In our tests near 300 K, some in PBEsol, crystals that were too anharmonic for this method or had imaginary modes came out at 0.3 to 4 times the measured value."}, "notes": ["The crystal is taken as perfectly ordered, and any mixing of its elements on one kind of site, as in a solid solution, would usually lower the conductivity, and greatly if their masses differ widely.", "Wavevectors q are in the reciprocal axes of the conventional cell.", "The values leave out spin–orbit coupling.", "The remaining notes are on the crystal's structure and ground state.", "In a crystal of molecules, the gap in r²SCAN+rVV10 was typically 35 to 45% narrower than by G₀W₀ in our tests."], "caution": "Some of these results are doubtful; see the notes after them.", "values": {"conductivity_W_per_m_K": null}, "structure": {"cell": {"a": 5.529, "b": 8.774, "c": 8.801, "beta": 123.32}, "sites": [["Re", "4e", 0.074, 0.2255, 0.269], ["O", "4e", 0.0748, 0.1688, 0.4541], ["O", "4e", 0.1982, 0.0925, 0.8095], ["O", "4e", 0.2755, 0.7293, 0.4104], ["Cl", "4e", 0.3509, 0.0677, 0.2306]], "relaxed_in": "r²SCAN+rVV10", "starting_structure": "a calculated one from the Materials Project"}, "ground_state": {"method": "r²SCAN+rVV10", "program": "dft", "energy_above_hull_meV_per_atom": 0, "magnetic_order": "none"}, "notes_on_the_results": {"notes": ["The conductivity isn't settled, since at 600 K the calculated widths of its phonons are on average 24.7% of their frequencies, counting none as over 100%, and we trust this perturbation theory only up to 8%. Without four-phonon scattering, whose calculated rates are unsure once they are so high, the mean width would be 9.1%. The fitted force constants give no imaginary phonon.", "Much of the heat would pass by tunnelling between modes, which this method overestimates in a crystal of weakly bound layers, chains or molecules. The solution itself came to 0.59 W/(m K), as a mean over directions. That and the figures below may be far off, and count as no values. In our tests, crystals that were too anharmonic mostly came out at 0.4 to 0.9 times their measured conductivities, but CuI at 4 times. The force constants were fitted to the forces in 70 randomly displaced supercells, with Born charges found by perturbation theory with r²SCAN.", "By direction, the solution came to 0.55 W/(m K) along a, 0.57 along b and 0.63 along c, and its principal values are 0.55, 0.57 and 0.65. The lowest lies 6° from a. The lowest isn't settled, since much of it is tunnelling between modes, which this method overestimates across weakly bound layers or chains. The middle principal value, 0.57, may be too high, since 80% of it is tunnelling between modes, which this method overestimates across weakly bound chains or molecules.", "The heat capacity is 2.10 MJ/(m³ K). In displacements as large as classical thermal motion's, the cubic forces are 18% of the harmonic ones. The strongest bonds set that figure, which says little of a loosely held atom. Over all the modes, most of which carry little heat, the phonons' widths are on average 24.7% of their frequencies, and would be 9.1% without four-phonon scattering. Four-phonon collisions make 44% of the scattering of those that carry the heat.", "Half of the heat is carried by phonons below 29 cm⁻¹, and nine tenths below 198, in a spectrum that reaches 1042 and whose widest gap runs from 447 to 961. Half is carried by free paths of over 1.1 nm, in modes that hold 2.0% of the heat capacity. Half is carried by phonons that are faster than 1.3 km/s, and half by those that live longer than 0.90 ps. These medians follow whichever modes still carry the heat, so more scattering can raise them.", "By frequency, in steps of 25 cm⁻¹ from zero, the shares of the heat are 43, 29, 5, 3, 2, 2, 1, 5 and 5%, with 5% above 225. By branch, counted from the lowest at each wavevector, the first 6 carry 19, 22, 20, 5, 3 and 2%, and the other 54 together 30%.", "These are the 8 modes with the largest shares of the heat on this mesh of 441 wavevectors, each with its number of equivalent wavevectors, its frequency, speed and lifetime, and their joint share: branch 3 at q = (0, 1/7, 0), ×2, 10 cm⁻¹, 1.9 km/s, 7.6 ps, 1.8%; branch 3 at q = (0, 0, 1/7), ×2, 13 cm⁻¹, 2.0 km/s, 4.8 ps, 1.6%; branch 3 at q = (1/9, 1/7, −1/7), ×4, 20 cm⁻¹, 2.2 km/s, 2.2 ps, 1.6%; branch 2 at q = (1/9, 0, −1/7), ×2, 12 cm⁻¹, 1.6 km/s, 5.5 ps, 1.3%; branch 3 at q = (0, 1/7, 1/7), ×4, 16 cm⁻¹, 1.8 km/s, 2.9 ps, 1.3%; branch 2 at q = (0, 1/7, 1/7), ×4, 9 cm⁻¹, 1.7 km/s, 3.5 ps, 1.3%; branch 3 at q = (1/9, 0, −1/7), ×2, 16 cm⁻¹, 2.3 km/s, 2.6 ps, 1.2%; branch 3 at q = (1/9, 1/7, 0), ×4, 19 cm⁻¹, 2.0 km/s, 2.0 ps, 1.2%. The modes nearest Γ also stand for the longer waves that the mesh misses, so their shares, and those of the lowest frequencies, depend on the mesh. The four-phonon rates are sampled at random, so the lifetime and share of a mode that is scattered mostly that way can be far off.", "It would be 23% higher without four-phonon scattering, the same with one isotope of each element, and the same by relaxation times, which treat every collision as resisting the flow. Tunnelling between modes gives 80% of it, or 0.47 W/(m K), which is left out of the shares of the heat above. In grains of 100 nm, whose walls scatter every phonon, it is 0.59 W/(m K), or 100% as much. That includes 0.47 W/(m K) of tunnelling, which was calculated again with the walls' scattering added to the modes' widths. Of the heat in those grains, tunnelling aside, half is carried below 29 cm⁻¹ and nine tenths below 200, and the lowest three branches carry 60%. Tunnelling isn't calculated again for the mean values without four-phonon scattering and with one isotope of each element, but is held at 0.47 W/(m K).", "By the fitted force constants, the lowest optical mode at Γ is 31 cm⁻¹, with 71% of its kinetic energy on Re and 22% on O; and the lowest mode of the waves that double the cell, at q = (0, 1/2, 0), is 20 cm⁻¹, with 69% of its kinetic energy on Re, 19% on O and 11% on Cl. Under 40 cm⁻¹ the fit can be off by tens of cm⁻¹, and can hide a weak instability. A mode can be low because its atoms are heavy, so these shares needn't show which atom is held most loosely.", "At 600 K its phonons are strongly damped. Heat then also shifts their frequencies, which is left out, and can change the value by a third or more. The widths and the four-phonon share may be too high, and the conductivity too low, since the crystal has stiff bonds, with phonons up to 1042 cm⁻¹, and where such bonds swing, as in a molecular ion, this method can overstate four-phonon scattering.", "A separate calculation of its harmonic spectrum, by frozen waves, found no imaginary mode at its own wavevectors."]}, "run_times": {"this_property": ["Drawing of randomly displaced supercells: 3 s on 4 vCPUs (AMD EPYC).", "r²SCAN+rVV10 single point, 74 runs: from 5 s (60 atoms, 4 k-points) to 43 s (60 atoms, 2×2×2 k-mesh) on 16 vCPUs, summing to 17 min.", "r²SCAN DFPT permittivity and Born charges with their ground state (20 atoms, 24 k-points, further k-points of its own for the field's response): 21 s on 16 vCPUs (Intel Xeon).", "phono3py and FourPhonon, phonon Boltzmann transport with three-phonon scattering and randomly sampled four-phonon processes, after a fit of force constants to given forces (20 atoms, 441 three-phonon q-points): 6.6 min on 16 vCPUs (Intel Xeon).", "Together these used 6.5 vCPU-hours."]}}